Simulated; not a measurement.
{"formula": "MgNiAl", "space_group": "Imma", "property": "Bader charges", "method": {"name": "r²SCAN, with Bader's analysis of the density", "program": "our DFT code", "known_error": "In our tests on over 100 crystals, our DFT code's and VASP's mean charges of an element differed by 0.01 e in the median, and by about 0.3 e at most, in perchlorates, where our DFT code's match a calculation with all the electrons."}, "notes": ["A Bader charge is not an oxidation state: in a salt it's usually smaller, and in an alloy it also counts how the atoms share the space.", "Our own script averages the atoms' charges, and gives any maximum of the density on a bond between two like atoms of a non-metal or metalloid to those atoms.", "Electrons between the atoms, as in an electride, count as an atom's unless the density has a maximum there."], "structure": {"cell": {"a": 5.089, "b": 5.124, "c": 6.738}, "sites": [["Mg", "4e", 0, 0.25, 0.6115], ["Ni", "4c", 0.25, 0.25, 0.25], ["Al", "4a", 0, 0, 0]], "relaxed_in": "r²SCAN", "starting_structure": "a calculated one from the Alexandria database"}, "values": {"mean_charges_e": {"Mg": 1.57, "Ni": -2.14, "Al": 0.57}, "mean_basin_volumes_Å3": {"Mg": 5.9, "Ni": 23.8, "Al": 14.2}}, "ground_state": {"method": "r²SCAN", "program": "our DFT code", "energy_above_hull_meV_per_atom": 75, "magnetic_order": "none"}, "run_times": {"this_property": ["Our DFT code, r²SCAN single point with Bader charges (6 atoms, 10×10×10 k-mesh): 22 s on 4 vCPUs (Intel Xeon)."]}}